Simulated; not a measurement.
{"formula": "Bi2MgTe4", "space_group": "R-3m", "property": "refractive index and optical absorption", "method": {"name": "r²SCAN with spin–orbit coupling, by independent particles, with the shift that would give HSE06's gap without the coupling, and without excitons, local fields or phonons", "program": "dft"}, "notes": ["Optical spectrum by independent particles, in the DFT code with r²SCAN and spin–orbit coupling, on the structure that r²SCAN+rVV10 relaxed, without excitons, local fields or phonons. Each transition is smeared by 0.1 eV, which limits how well an onset is placed.", "The remaining notes are on the crystal's structure and ground state.", "The ground state's two gaps alone don't show whether spin–orbit coupling has inverted the bands.", "Without spin–orbit coupling, the gap in r²SCAN+rVV10 of a compound of Pb, Bi or Po can be far wider than the real one, as it is in PbTe and Bi₂Te₃.", "With spin–orbit coupling a gap in r²SCAN+rVV10 is usually too narrow, unless the bands are inverted, so it needn't be nearer the real one than the gap without."], "caution": "Some of these results are doubtful; see the notes after them.", "structure": {"cell": {"a": 4.347, "c": 41.814}, "sites": [["Bi", "6c", 0, 0, 0.4224], ["Mg", "3a", 0, 0, 0], ["Te", "6c", 0, 0, 0.1301], ["Te", "6c", 0, 0, 0.2947]], "relaxed_in": "r²SCAN+rVV10", "starting_structure": "a calculated one, made by putting other elements into a structure from the Materials Project or the Crystallography Open Database and relaxing it with the learned potential PET-OMat"}, "values": {"refractive_index_at_589_nm": null, "onset_of_direct_absorption_at_1_per_μm_eV": null}, "ground_state": {"method": "r²SCAN+rVV10", "program": "dft", "energy_above_hull_meV_per_atom": 9, "magnetic_order": "none"}, "notes_on_the_results": {"notes": ["Since the unshifted direct gap with the coupling is so narrow, none of the figures in these notes is given as a value.", "Every transition is moved up by 0.13 eV, which without the coupling would make the least direct gap 1.18 eV, as in HSE06. The coupling narrows r²SCAN's least direct gap by 0.97 eV, to 0.08 eV, which the shift makes 0.21 eV. It narrows r²SCAN's band gap by 0.97 eV, and the same change turns the 1.18 eV in HSE06 into 0.21 eV.", "Averaged over polarisations, absorption reaches 1 per μm (10⁴ cm⁻¹) at 0.21 eV, which is at the band gap of 0.21 eV, and 10 per μm at 1.05 eV. At 589 nm (2.10 eV) it is 59 per μm.", "Some polarisation reaches 1 per μm at 0.21 eV, and at 0.68 eV all of them do, a spread of 0.47 eV. By axis, it is first reached at 0.21 eV across c and 0.68 eV along c. In between, the strongest absorption falls back to 1.2 per μm, at 0.32 eV.", "Up to 7 eV, the mean ε₂ has peaks of 26 at 2.0 eV and 22 at 3.1 eV.", "With the ions held, the mean permittivity is 25.56 in the static limit, for a long-wave index of 5.06 and a birefringence of 0.883. At 589 nm the mean refractive index is 4.45 (4.26 across c and 4.80 along c), with a birefringence of 0.541. That photon's energy lies above the direct gap, so the index there is the real part of a complex one, and can change fast with the wavelength. The mean index doesn't rise from 656 nm to 486, where it is 5.41 and 3.61, so it has no Abbe number.", "Sunlight (AM1.5G) offers 69.0 mA/cm² above the band gap of 0.21 eV, of which a film 500 nm thick on a mirror, with no reflection at its front, absorbs 67.2. With only the radiative loss of a perfect absorber with that gap, the film's efficiency would be 1.8%.", "Without the coupling, by the same functional and shift, absorption would reach 1 per μm at 1.50 eV, which is 0.32 eV above its band gap of 1.18 eV; at 589 nm the absorption would be 28 per μm and the index 6.18; the film's efficiency would be 25.7%.", "Local fields would lower the index and the absorption most for light polarised perpendicular to its layers. The shift exceeds the unshifted direct gap with the coupling, so the strength of the absorption near the edge is uncertain. With the coupling the unshifted direct gap is under 0.15 eV. In this sum one k-point at so narrow a gap stands for its whole cell of the mesh, or is missed, so the absorption near the edge and the permittivity can be out several times over."], "on_the_method": {"known_error": "Our tests don't cover a spectrum that fails its checks."}}, "run_times": {"this_property": ["r²SCAN single point, 2 runs (7 atoms): 5 s (196 k-points) and 7 s (49 k-points) on 4 vCPUs (AMD EPYC).", "r²SCAN single point with band energies, 3 runs (7 atoms, 49 k-points): from 6 s (bands at 24 k-points) to 28 s (bands at 45 k-points) on 4 vCPUs, summing to 43 s.", "HSE06 single point with band energies (7 atoms, 100 k-points, bands at 5 k-points): 84 s on 16 vCPUs (Intel Xeon).", "r²SCAN+SOC single point with band energies (7 atoms, 49 k-points, with a search for the band edges over many further k-points): 9 s on 16 vCPUs (AMD EPYC).", "r²SCAN+SOC ground state and band symmetries (7 atoms, 6×6×6 k-mesh): 36 s on 16 vCPUs (AMD EPYC).", "r²SCAN+SOC single point with independent-particle optics (7 atoms, 196 k-points, 5,292-point k-mesh for the optics, 80 empty bands): 30 min on 16 vCPUs (AMD EPYC).", "r²SCAN single point with independent-particle optics (7 atoms, 196 k-points, 5,292-point k-mesh for the optics, 40 empty bands): 1.7 min on 16 vCPUs (AMD EPYC).", "r²SCAN single point with independent-particle optics (7 atoms, 100 k-points, 40 empty bands): 99 s on 4 vCPUs (AMD EPYC).", "Together these used 9.2 vCPU-hours."]}}